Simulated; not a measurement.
{"material": "GaN with Be on 12.5% of the cation sites and Si on 12.5% of the cation sites, stress-free", "series": ["GaN with 6 X on cation sites and 6 Si on cation sites, in a cell of 48 formula units, stress-free: the element X changes", "GaN with 6 Be on cation sites and 6 X on cation sites, in a cell of 48 formula units, stress-free: the element X changes", "GaN with n Be on cation sites and n Si on cation sites, in a cell of 48 formula units, stress-free: the number n changes"], "method": "Plane-wave PAW DFT in our DFT code, with static nuclei, in a neutral periodic cell of 48 formula units, Ga36Be6Si6N48. Structures were searched with the learned potential PET-MAD, which also proposed the steps, and relaxed on r²SCAN+rVV10's forces at the k-point (¼, ¼, ¼). Values in r²SCAN, PBEsol and LDA are each relaxed again in that functional, on its own lattice, and HSE06's are single points on the r²SCAN+rVV10 structures. Energies, gaps and charges are taken on four k-points that include Γ, after a search for lower electronic states, which also tries spin in the main method, and in the others if the gap is narrow. A gap is between the last filled and the first empty level there, a defect's included. The smooth cutoff is centred at 570 eV, or 510 eV in HSE06. The cell's size and c/a are free, and it keeps its hexagonal shape. The cations are in one fixed quasi-random arrangement. Coordinations are Hoppe's effective ones, with their weighted bond lengths. The dopants' and vacancies' sites aren't searched again in the reversed state, so it can differ in energy. Uniform reversal is a climbing elastic band on which the columns of atoms along c are held in step. The atoms are otherwise free. A barrier is its top over the starting state. That top wasn't tested for a second unstable direction, so a lower way may lie beside it. The polarisation is half the charge that a reversal moves along c, by Berry phases. Those phases, and the images' and the reversed state's energies, are at (¼, ¼, ¼). The steepest slope is the field along c at which the band's own path would run downhill throughout. Nothing is relaxed in a field, so it only estimates the intrinsic coercive field. Real films switch by nuclei and moving walls, at lower fields. The free path holds no atoms, and its barrier depends on the cell's size. It was searched with PET-MAD, on which its way between the saddles rests. The other methods have only the saddle that is highest in the main one.", "known_errors": ["The checks against measurements give mean differences, for r²SCAN+rVV10 unless another method is named. Our marks were set beforehand. A value's is in brackets, and changes between compositions or stresses have to be within 50% of their size, with 80% going the right way.", "The polarisation, against the remanent one of AlScN, AlBN, AlYN, AlGdN, GaScN and ZnMgO films: 7% off on 15 values (mark 10%); the changes are 37% off; 6 of 6 go the right way. This met our marks.", "The steepest slope of a uniform reversal's energy against its polarisation, in stress-free cells, against alloy films' coercive fields: 4.0 times as large on 9 values (mark 50%). This missed our marks. In clamped AlScN it's 6 times. Films switch by nuclei and moving walls.", "That slope's relative changes, against those of coercive fields: the changes are 39% off; 12 of 14 go the right way. This met our marks.", "Barriers have no measured values. Other dopants weren't checked, nor the effects of vacancies.", "VASP's r²SCAN+rVV10 differs by 1% on 6 barriers (of 228 meV per formula unit on average).", "In undoped crystals, on 24 barriers (of 409 meV per formula unit on average), the differences from the RPA are 3% for r²SCAN+rVV10, 4% for r²SCAN, 8% for PBEsol, 4% for LDA and 2% for HSE06.", "The free path is searched twice, the second time harder, and the lower sound one is kept. ", "Our DFT code warns that the Berry phases' mesh is coarse, but 2×2×4 k-points changed 7 polarisations by 0.2% at most.", "Another quasi-random arrangement of the dopants changed 12 uniform barriers by 4% on average, and 19 meV per formula unit at most."], "starting_state": {"r²SCAN+rVV10": {"a_A": 3.104, "c_A": 5.058, "c_over_a": 1.629, "mean_u": 0.3775, "least_and_most_buckling_of_a_column_A": [0.54, 0.78], "volume_per_cation_site_A3": 21.11, "by_element": {"Ga": {"coordination": 3.9, "bond_A": 1.933, "bader_charge_e": 1.67}, "Si": {"coordination": 3.9, "bond_A": 1.771, "bader_charge_e": 3.15}, "Be": {"coordination": 3.8, "bond_A": 1.793, "bader_charge_e": 1.73}, "N": {"coordination": 3.8, "bond_A": 1.884, "bader_charge_e": -1.86}}}, "gap_eV": {"r²SCAN+rVV10": 2.42, "HSE06": 3.3}}, "uniform_reversal": {"by the layered hexagonal structure": {"motion": "Each buckled layer flattens, and buckles the other way.", "barrier_meV_per_formula_unit": {"r²SCAN+rVV10": 468.8, "r²SCAN": 471.5, "PBEsol": 440.7, "LDA": 457.1, "HSE06": 465.8}, "polarisation_uC_per_cm2": {"r²SCAN+rVV10": 140.0, "r²SCAN": 139.3, "PBEsol": 139.7, "LDA": 142.5}, "steepest_slope_as_a_field_there_and_back_MV_per_cm": {"r²SCAN+rVV10": [38.4, 38.5], "r²SCAN": [38.3, 38.5], "PBEsol": [36.7, 36.9], "LDA": [38.6, 38.8]}, "reversed_state's_energy_meV_per_formula_unit": {"r²SCAN+rVV10": 1.4, "r²SCAN": 1.0, "PBEsol": 1.6, "LDA": 2.0}, "r²SCAN+rVV10": {"anions'_mean_travel_against_the_cations_A": 1.239, "effective_charge_of_an_anion_over_that_travel_e": -2.98, "images": {"charge_switched_uC_per_cm2": [0.0, 6.0, 18.4, 39.3, 67.6, 101.7, 140.3, 177.2, 210.4, 238.0, 259.7, 273.4, 279.9], "energy_meV_per_formula_unit": [0.0, 20.6, 81.8, 186.0, 316.1, 425.9, 469.4, 429.1, 325.2, 198.2, 89.7, 23.6, 1.4], "largest_force_left_eV_per_A": 0.03}}, "top": {"r²SCAN+rVV10": {"a_A": 3.21, "c_A": 4.691, "c_over_a": 1.462, "mean_u": 0.4995, "least_and_most_buckling_of_a_column_A": [-0.01, 0.02], "volume_per_cation_site_A3": 20.93, "by_element": {"Ga": {"coordination": 3.5, "bond_A": 1.923, "bader_charge_e": 1.7}, "Si": {"coordination": 3.6, "bond_A": 1.776, "bader_charge_e": 3.13}, "Be": {"coordination": 3.1, "bond_A": 1.736, "bader_charge_e": 1.74}, "N": {"coordination": 3.3, "bond_A": 1.864, "bader_charge_e": -1.88}}}, "gap_eV": {"r²SCAN+rVV10": 1.9, "HSE06": 2.74}}}}, "lowest_free_path_found": {"search": "PET-MAD relaxed 10 paths, towards 1 reversed state. The one that was kept, by its r²SCAN+rVV10 top, began as the route by the layered hexagonal structure, taken by single columns. It has 16 high summits in PET-MAD, of which r²SCAN+rVV10 refined 1.", "barrier_meV_per_formula_unit": {"r²SCAN+rVV10": 97.7, "r²SCAN": 91.4, "PBEsol": 93.4, "LDA": 100.2, "HSE06": 88.0}, "r²SCAN+rVV10": {"barrier_eV_per_cell": 4.69, "barrier_over_the_lowest_uniform_one": 0.21, "columns_at_the_top": {"under a fifth of the way": 16, "on their way": 1, "over four fifths of the way": 7}}, "top": {"r²SCAN+rVV10": {"a_A": 3.118, "c_A": 5.14, "c_over_a": 1.648, "mean_u": 0.4563, "least_and_most_buckling_of_a_column_A": [-0.83, 0.72], "volume_per_cation_site_A3": 21.65, "by_element": {"Ga": {"coordination": 3.9, "bond_A": 1.93, "bader_charge_e": 1.67}, "Si": {"coordination": 4.0, "bond_A": 1.765, "bader_charge_e": 3.15}, "Be": {"coordination": 3.7, "bond_A": 1.775, "bader_charge_e": 1.73}, "N": {"coordination": 3.7, "bond_A": 1.878, "bader_charge_e": -1.86}}}, "gap_eV": {"r²SCAN+rVV10": 2.47, "HSE06": 3.35}}}, "changes": {"from": "GaN, stress-free", "the barrier to uniform reversal by the layered hexagonal structure, in meV per formula unit": {"r²SCAN+rVV10": -21.4, "r²SCAN": -23.9, "PBEsol": -27.4, "LDA": -29.9, "HSE06": -23.9, "methods_agree_on_the_sign": "yes"}, "the barrier on the lowest free path found, in meV per formula unit": {"r²SCAN+rVV10": -28.5, "r²SCAN": -28.6, "PBEsol": -25.1, "LDA": -26.4, "HSE06": -28.4, "methods_agree_on_the_sign": "yes"}, "the polarisation that reverses by the layered hexagonal structure, in μC/cm²": {"r²SCAN+rVV10": 5.8, "r²SCAN": 5.8, "PBEsol": 6.0, "LDA": 5.9, "methods_agree_on_the_sign": "yes"}}, "r²SCAN+rVV10_structure_at_the_top_by_the_layered_hexagonal_structure": {"cell_A": [[9.629, 0.0, 0.0], [0.0, 11.119, 0.0], [0.0, 0.0, 9.382]], "fractional_positions": {"Ga": "0.9982 0.9933 0.9694; 0.1782 0.2434 0.9626; 0.0030 0.1675 0.2183; 0.1716 0.4181 0.2121; 0.0080 0.9955 0.4710; 0.1782 0.2436 0.4756; 0.0071 0.1644 0.7214; 0.1718 0.4111 0.7236; 0.0018 0.5014 0.9654; 0.0017 0.6674 0.2269; 0.1738 0.9131 0.2101; 0.0060 0.4988 0.4718; 0.1777 0.7545 0.4949; 0.0016 0.6676 0.7132; 0.1802 0.9240 0.7310; 0.3399 0.1627 0.2183; 0.4963 0.4188 0.2187; 0.4882 0.2492 0.4947; 0.3389 0.5027 0.9330; 0.4949 0.7597 0.9580; 0.4975 0.9174 0.2053; 0.4921 0.7546 0.4810; 0.4916 0.9248 0.7318; 0.8288 0.2446 0.9678; 0.6625 0.1696 0.2220; 0.6559 0.9993 0.4707; 0.8334 0.2491 0.4728; 0.6590 0.1669 0.7181; 0.8287 0.4158 0.7195; 0.6625 0.4958 0.9600; 0.8297 0.7551 0.9690; 0.8271 0.9188 0.2147; 0.6598 0.4991 0.4777; 0.8301 0.7518 0.4714; 0.6560 0.6643 0.7225; 0.8271 0.9195 0.7255", "Si": "0.1683 0.7486 0.9484; 0.4967 0.2474 0.9463; 0.3329 0.6629 0.2133; 0.3361 0.5034 0.5011; 0.8321 0.4186 0.2189; 0.6622 0.6629 0.2149", "Be": "0.3559 0.0122 0.9654; 0.3350 0.9987 0.4729; 0.3342 0.1648 0.7210; 0.4975 0.4137 0.7218; 0.3376 0.6656 0.7245; 0.6594 0.0024 0.9678", "N": "0.0017 0.9958 0.2164; 0.1703 0.2530 0.2220; 0.0019 0.1672 0.4671; 0.1836 0.4223 0.4776; 0.0008 0.9955 0.7234; 0.1814 0.2426 0.7158; 0.0033 0.1648 0.9722; 0.1706 0.4170 0.9566; 0.9929 0.4956 0.2209; 0.1776 0.7411 0.2110; 0.0041 0.6701 0.4729; 0.1838 0.9207 0.4775; 0.9977 0.4972 0.7158; 0.1825 0.7409 0.7327; 0.0101 0.6724 0.9680; 0.1640 0.8995 0.9641; 0.3325 0.9979 0.1827; 0.5026 0.2556 0.2066; 0.3375 0.1497 0.4591; 0.4843 0.4218 0.4651; 0.3353 0.0193 0.7538; 0.4870 0.2593 0.7343; 0.3497 0.1695 0.9832; 0.4978 0.4067 0.9713; 0.3325 0.5105 0.2223; 0.4966 0.7347 0.2153; 0.3327 0.6538 0.4516; 0.4801 0.9190 0.4665; 0.3454 0.5086 0.7097; 0.4854 0.7455 0.7234; 0.3234 0.6697 0.9863; 0.5101 0.9267 0.9700; 0.6630 0.0030 0.2426; 0.8318 0.2607 0.2146; 0.6619 0.1747 0.4795; 0.8326 0.4191 0.4414; 0.6619 0.9995 0.6958; 0.8349 0.2505 0.7256; 0.6526 0.1631 0.9604; 0.8331 0.4179 0.9964; 0.6749 0.5043 0.2206; 0.8214 0.7427 0.2123; 0.6613 0.6676 0.4432; 0.8348 0.9167 0.4674; 0.6545 0.4933 0.7166; 0.8267 0.7457 0.7275; 0.6600 0.6638 0.9937; 0.8151 0.9256 0.9721"}}, "run_times": ["one route's r²SCAN+rVV10 relaxations and elastic bands in our DFT code, with starts and steps from PET-MAD (96 atoms): 845 s on 8 vCPUs (AMD EPYC 9755).", "a search for paths with PET-MAD, and its r²SCAN+rVV10 saddles in our DFT code, 2 runs (96 atoms): 2,180 to 4,068 s each on 16 vCPUs (Intel Xeon 6975P-C, Intel Xeon Platinum 8488C).", "r²SCAN+rVV10 single points in our DFT code, with a search for lower electronic states and Bader charges (96 atoms): 559 s on 8 vCPUs (AMD EPYC 9755).", "the phases, bands and saddle relaxed again in r²SCAN, in our DFT code, with steps from PET-MAD (96 atoms): 794 s on 8 vCPUs (AMD EPYC 9755).", "r²SCAN single points in our DFT code, with a search for lower electronic states (96 atoms): 193 s on 8 vCPUs (AMD EPYC 9755).", "the phases, bands and saddle relaxed again in PBEsol, in our DFT code, with steps from PET-MAD (96 atoms): 526 s on 8 vCPUs (AMD EPYC 9755).", "PBEsol single points in our DFT code, with a search for lower electronic states (96 atoms): 92 s on 8 vCPUs (AMD EPYC 9755).", "the phases, bands and saddle relaxed again in LDA, in our DFT code, with steps from PET-MAD (96 atoms): 489 s on 8 vCPUs (AMD EPYC 9755).", "LDA single points in our DFT code, with a search for lower electronic states (96 atoms): 95 s on 8 vCPUs (AMD EPYC 9755).", "HSE06 single points in our DFT code, with a search for lower electronic states (96 atoms): 37 s on one H100.", "r²SCAN+rVV10 single points in our DFT code, with a search for lower electronic states and Berry phases (96 atoms): 209 s on 8 vCPUs (AMD EPYC 9755).", "r²SCAN single points in our DFT code, with a search for lower electronic states and Berry phases (96 atoms): 247 s on 8 vCPUs (AMD EPYC 9755).", "PBEsol single points in our DFT code, with a search for lower electronic states and Berry phases (96 atoms): 180 s on 8 vCPUs (AMD EPYC 9755).", "LDA single points in our DFT code, with a search for lower electronic states and Berry phases (96 atoms): 106 s on 8 vCPUs (AMD EPYC 9755)."]}